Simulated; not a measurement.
{"formula": "CeNbGe3", "space_group": "P6_3/mmc", "property": "magnetic ground state among collinear orders", "method": {"name": "r²SCAN", "program": "dft", "known_error": "On compounds of Ce, Yb and the actinides in our tests, it told rightly whether a magnet has a net moment or is an antiferromagnet in 29 of 41, and gave moments to 30 of 43 that have no magnetic order. Its competing phases and elements may have used any of our builds. Put on one zero, their energies agreed within 0.13 meV per atom in nine of ten, but about one magnetic run in fifty ended in another state."}, "notes": ["The moments are spins alone, and a site's is that within a sphere whose radius is about 0.4 of its atom's shortest bond.", "r²SCAN leaves the 4f electron of trivalent Ce at the Fermi level, which can make an insulator a metal. A partly filled 4f shell has several states in r²SCAN, and a calculation can end in one that is up to 0.1 eV per atom above the lowest.", "r²SCAN can give a metal moments that are too large, or that the real one lacks, and can choose the wrong order.", "The moment on Ce is the spin alone, without the orbital moment, which opposes the spin and is usually larger."], "caution": "Some of these results are doubtful; see the notes after them.", "values": {"magnetic_order": "antiferromagnetic", "kind_of_order_is_decided_in_this_method": false, "net_moment_μB_per_formula_unit": 0.0, "site_moments_μB": {"Ce": [0.94, -0.94], "Nb": [0.07, -0.07, 0.0]}, "list_of_orders_from_another_structure_or_filling": [{"order": "the ground state's order (spins opposed in half of the Ce–Ce pairs at 4.68 Å and none at 6.32 Å)", "energy_meV_per_magnetic_atom": -27}, {"order": "spins opposed in half of the Ce–Ce pairs at 4.68 Å and 2/3 at 6.32 Å", "energy_meV_per_magnetic_atom": -21}, {"order": "spins opposed in all of the Ce–Ce pairs at 4.68 Å and none at 6.32 Å", "energy_meV_per_magnetic_atom": -11.2}, {"order": "spins opposed in 1/3 of the Ce–Ce pairs at 4.68 Å and 2/3 at 6.32 Å", "energy_meV_per_magnetic_atom": -8.0}, {"order": "parallel spins", "energy_meV_per_magnetic_atom": 0}]}, "structure": {"cell": {"a": 6.334, "c": 5.86}, "sites": [["Ce", "2c", "1/3", "2/3", 0.25], ["Nb", "2a", 0, 0, 0], ["Ge", "6h", 0.7992, 0.5984, 0.25]], "relaxed_in": "r²SCAN", "starting_structure": "a calculated one from the Alexandria database"}, "ground_state": {"method": "r²SCAN", "program": "dft", "energy_above_hull_meV_per_atom": 0}, "notes_on_the_results": {"notes": ["By their coarse meshes of k-points, the list's energies can be several meV off.", "The magnetic order is undecided, since the lowest states are too close to rank with confidence. One of them has a net moment of 1.0 μB per formula unit, and the values are for another. Spins are opposed in half of the Ce–Ce pairs at 4.69 Å and in all at 5.86 Å. The spins form (001) layers 2.9 Å apart, two up and two down.", "This is the lowest state found from seven collinear starts. The list's distances and energies, per Ce, are from rougher runs with fewer k-points, on the structure to which parallel spins first relaxed. With the two compared states relaxed and with the full k-points, this state lies 3.1 meV per Ce below parallel spins. The list leaves out further states, from −5.9 up.", "Parallel spins gain 21 meV per Ce in another structure, to which an opposed order led, and the comparison allows for that. Much of that gain may come from another filling of the f orbitals, and not from the atoms' moves.", "The list is from before parallel spins gained 21 meV per Ce, so its differences hold much of that gain, and aren't couplings of the spins."]}}